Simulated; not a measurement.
{"formula": "Fr2NaCmCl6", "space_group": "Fm-3m", "property": "relaxed structure and formation energy", "method": {"name": "r²SCAN+rVV10", "program": "dft", "known_error": "On compounds of Pa to Cm in our tests, with or without rVV10, it missed over 50 measured formation enthalpies by 0.07 to 0.08 eV per atom and 147 volumes by 2.2% on average."}, "notes": ["DFT took every step of the relaxation. No distortion of lower symmetry was looked for, except any that an order of spins or orbitals brings, so the crystal may be unstable against one.", "The values with spin–orbit coupling rest on a further run, with no atom moved and the spins started along c. All the others leave it out. With Pa to Cm we haven't tested the coupling's effect on the formation energy against measurement, and it can differ much between functionals and between programs.", "The hull is built from a list of measured and predicted phases of these elements, in the same method. Most of those were relaxed by a learned potential and then loosely by DFT, which in a few left the potential's cell as it was.", "The density takes Cm's mass number as 247.", "Our list of phases has no other structure of this formula, so none was compared.", "Nearly all the compounds of Cm and Fr from which the hull is built are copies of like elements' compounds, so a missing competing phase is likelier than usual.", "Francium and curium have no stable isotopes, so this crystal is radioactive.", "The gap of a halide in r²SCAN+rVV10 is typically 25 to 35% too narrow, by our tests.", "With spin–orbit coupling a gap in r²SCAN+rVV10 is usually too narrow, so it needn't be nearer the real one than the gap without.", "r²SCAN+rVV10 can choose the wrong magnetic order, or give one to a crystal that really has none."], "caution": "Some of these results are doubtful; see the notes after them.", "values": {"formation_energy_eV_per_atom": -2.456, "energy_above_hull_meV_per_atom": 0, "band_gap_eV": 4.1, "gap_is_direct": false, "least_direct_gap_eV": 4.64, "density_g_per_cm3": 4.89, "volume_Å3_per_atom": 31.54, "magnetic_order": "ferromagnetic", "kind_of_order_is_decided_in_this_method": false, "net_moment_μB_per_formula_unit": 7.0, "formation_energy_with_spin_orbit_eV_per_atom": -2.447, "band_gap_with_spin_orbit_eV": 3.6, "dimensions_of_bonding": 3, "is_polar": false, "nearest_neighbours_Å": {"Cm–Cl": 2.69, "Na–Cl": 2.72, "Fr–Cl": 3.82}, "neighbours": {"Fr": "12 Cl at 3.82 Å [FrCl₁₂ cuboctahedron]", "Na": "6 Cl at 2.72 Å [NaCl₆ octahedron]", "Cm": "6 Cl at 2.69 Å [CmCl₆ octahedron]", "Cl": "1 Cm at 2.69 Å, 1 Na at 2.72 Å and 4 Fr at 3.82 Å"}, "lowest_mixture_of_other_formulas": [{"formula": "Fr2CmCl5", "space_group": "Pnma", "share_of_atoms": 0.8, "formation_energy_eV_per_atom": -2.495, "structure_is_by_analogy": true}, {"formula": "NaCl", "space_group": "Fm-3m", "share_of_atoms": 0.2, "formation_energy_eV_per_atom": -2.147, "structure_is_from": "the Materials Project"}], "energy_above_that_mixture_meV_per_atom": -30}, "structure": {"cell": {"a": 10.805}, "sites": [["Fr", "8c", 0.25, 0.25, 0.25], ["Na", "4a", 0, 0, 0], ["Cm", "4b", 0.5, 0.5, 0.5], ["Cl", "24e", 0.2514, 0, 0]], "relaxed_in": "r²SCAN+rVV10", "before_relaxation": {"source": "a guess, made by putting other elements into another crystal's structure, with its cell estimated from like compounds, by learned potentials and a fit to DFT's volumes", "space_group": "Fm-3m", "cell": {"a": 10.965}, "sites": [["Fr", "8c", 0.25, 0.25, 0.25], ["Na", "4a", 0, 0, 0], ["Cm", "4b", 0.5, 0.5, 0.5], ["Cl", "24e", 0.2516, 0, 0]]}}, "notes_on_the_results": {"notes": ["Another state ties with parallel spins, which are shown by convention.", "Through its 6 Cl, Na shares corners with 6 Cm. Through its 6 Cl, Cm shares corners with 6 Na. That count leaves out Fr.", "The formation energy is relative to bcc Fr (a calculated form, as the solid has never been made), bcc Na, antiferromagnetic distorted double hcp Cm and Cl₂ molecules.", "The relaxed crystal is itself among the listed phases, one built by analogy with a form of Cs₂NaUCl₆.", "The magnetic order is undecided, since the lowest states are too close to rank with confidence. The spins lie 7.6 Å or more apart and hardly couple, so they would be paramagnetic at all but the lowest temperatures.", "The gap depends on the order: in r²SCAN+rVV10 and on the same k-points, another state, with opposed spins and no net moment, has a gap that is 0.07 eV wider.", "The band gap runs from the top of the valence bands at Γ in the majority spin to the bottom of the conduction bands at Γ in the other. The least direct gap within one spin lies at Γ."]}, "run_times": {"relaxation_and_ground_state": ["r²SCAN+rVV10 single point, 5 runs (10 atoms, spin-polarised): from 28 s (3×3×3 k-mesh, light settings) to 67 s (5×5×5 k-mesh) on 4 vCPUs (Intel Xeon), summing to 3.8 min.", "r²SCAN+rVV10 single point, 3 runs (20 atoms, spin-polarised): from 18 s (32 k-points, light settings) to 48 s (64 k-points) on 16 vCPUs, summing to 85 s.", "r²SCAN+rVV10 relaxation (10 atoms, 3×3×3 k-mesh, spin-polarised, 5 steps): 2.4 min on 4 vCPUs (Intel Xeon).", "r²SCAN+rVV10 single point with band energies (10 atoms, 128 k-points, bands at 20 k-points, spin-polarised): 17 s on 16 vCPUs (Intel Xeon).", "r²SCAN+rVV10 single point with band energies, 2 runs (10 atoms, spin-polarised): 43 s (3×3×3 k-mesh, bands at 7 k-points) and 58 s (128 k-points, bands at 2 k-points) on 4 vCPUs (Intel Xeon).", "r²SCAN+rVV10+SOC single point with band energies, 2 runs (10 atoms, 3×3×3 k-mesh): 75 s (bands at 7 k-points) and 2.7 min (with a search for the band edges over many further k-points) on 16 vCPUs (Intel Xeon).", "Together these used 2.0 vCPU-hours."]}}